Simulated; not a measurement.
{"reaction": "[CuF₃(H₂O)₃]⁻ + e⁻ ⇌ [CuF₃]²⁻ + 3 H₂O", "what": "Reduction of Cu(II) with 3 × fluoride, at a net charge of −1, to Cu(I), with no proton", "ligand": {"name": "fluoride", "as_a_neutral_molecule": "HF", "SMILES_without_its_movable_protons,_and_with_its_donors_numbered": "[F-:1]"}, "about": "An equilibrium in water at 25 °C and infinite dilution, of the sort that decides what wet etches, cleans and polishes dissolve and keep in solution. A complex here has one central atom, and is given in its lowest form found, with whatever number of bound waters that has. Ions and ligands are crossed to fill series, so many of these species would really precipitate, polymerise or react further, or form too slowly to be seen, and none of that is considered.", "series": ["Reduction of M(II) with 3 × fluoride, at a net charge of −1, to M(I), with no proton", "Reduction of Cu(II) with 3 × L, at a net charge of −1, to Cu(I), with no proton", "Reduction of Cu(II) with n × fluoride, at a net charge of +2 − n, to Cu(I), with no proton", "Reduction of Cu(II) with 3 × fluoride, at a net charge of q, to Cu(I), with no proton"], "method": {"solvent": "There are two models of the water, both inside a continuum. The fuller one gives each solute 12 explicit outer waters, beyond any that are bound to its centre. The other has no outer waters. The continuum has no hydrogen bonds, and hydrates small or highly charged ions too weakly, so without outer waters a reaction that neutralises charge is often too favourable by many powers of ten.", "structures": "The learned potential OrbMol-v2, with a cheap continuum and corrections from DFT, searched the number of bound waters, the donors, the protons' places, the shape and the conformation. The lowest forms were then relaxed in B3LYP-D4 by PySCF, in C-PCM water with SMD's radii, with def2-SVP on H to F, def2-TZVP on heavier atoms (less the main groups' f functions), and diffuse functions on N, chalcogens and halogens. They were ranked by their free energy in ωB97M-V, the main method, less 8 kJ/mol for each bound water, which is our estimate of its gain from outer waters. The lowest was given outer waters, as were any close second and any likely form with one or two more bound waters, which may last only among outer ones. The lowest of those was then taken, by that method and the potential's vibrations, or by DFT's own where those were in doubt. It's used in every method. The model with no outer waters uses the form from which that cluster was begun, which needn't be its own lowest. Except under its clusters, a species is described below as it is with no outer waters.", "outer_waters": "The learned potential searched about 250 arrangements of the outer waters on that form, and B3LYP-D4 relaxed the whole of the likeliest cluster in which the solute keeps its protons and ligands. Its vibrations are from one-sided differences of DFT's forces, less the potential's estimate of their anharmonic error. A solute X has the chemical potential of X(H₂O)₁₂, less that of (H₂O)₁₂ at a twelfth of the liquid's concentration. One minimum so stands for the liquid's many arrangements. Bound waters may come off as it relaxes, which leaves more than 12 outer ones, and those further ones are subtracted at water's own chemical potential. The solute's conformation isn't searched again among the waters, so it may keep an inner hydrogen bond that they would really open. A free ligand, or an ion with only water's ligands, usually has the mean of two or three independent searches. Any CCSD(T) value with outer waters is ωB97M-V's, plus what CCSD(T) changes in the reaction without them, in which each proton is for this counted as H₃O⁺ less H₂O. There is none if a species has another form among the waters.", "free_energies": "All methods share the terms for nuclear motion: a rigid rotor with B3LYP-D4's unscaled harmonic vibrations, from differences of its forces, with Grimme's free-rotor entropy for modes under about 100 cm⁻¹. Small imaginary wavenumbers, which waters' nearly free turns often give, count as real. The terms include the spin's multiplicity and the symmetry number, which for a complex and its clusters is that of its donors on the nearest ideal polyhedron, halved if it's chiral and its ligand isn't. A linear complex has the whole molecule's, if that is larger. Other forms, conformers and orbital degeneracy aren't counted. Solutes are at 1 mol/L, and water is the pure liquid.", "stand_ins": "So it searched again, with a closed-shell element standing in for the centre, for the forms and outer waters of [CuF₃(H₂O)]⁻. DFT relaxed both results with the real element, and the second was taken if it was clearly lower or a new form.", "energies": "Final energies are single points by PySCF, in the def2-TZVPD basis with density fitting, in SMD's continuum of water at 25 °C, with SMD18's radii for Br and I and at least 2 Å for each metal. Elements past Kr have def2's scalar-relativistic core potentials, and there is no other relativity, no spin–orbit coupling and no counterpoise correction. The second continuum is C-PCM, with 1.2 times the van der Waals radii (1.32 Å for H, and at least 2.4 Å for metals) and no surface tensions. The values in a vacuum are on the same structures. There most ions with two or more negative charges don't bind their last electrons, which only the basis holds in. ωB97M-V was repeated in def2-QZVPPD, as a check of the basis. Psi4 repeated ωB97M-V as a second code, with PCMSolver's IEF-PCM on the same spheres, in the median of five tilings. It began from PySCF's orbitals in a small basis, and took from PySCF SMD's surface tensions and any core potentials' integrals. Open shells are unrestricted. Several fillings of the centre's open shell were tried where its levels lie close.", "water": "With outer waters, a water molecule's chemical potential is the step from (H₂O)₁₂ to (H₂O)₁₃, by the means of about 16 searches of each. Without them, it's that of one molecule in the continuum, at 55.34 mol/L.", "protons": "With outer waters, the proton's chemical potential is calculated, as the step from (H₂O)₁₂ to H⁺(H₂O)₁₂. Without them it isn't calculated: its hydration free energy is −1112.5 kJ/mol, which Tissandier and colleagues derived from measurements (as given by Kelly, Cramer and Truhlar, J. Phys. Chem. B 111, 408).", "electrons": "The electron is at the standard hydrogen electrode, with H₂ gas at 1 bar calculated in the same method.", "properties": "Charges, spins and Wiberg's bond orders are of ωB97M-V's orbitals in SMD, in intrinsic atomic orbitals that are built on the free atoms' Hartree–Fock orbitals. The frontier levels are that calculation's too, where the lowest empty one is often a diffuse state, and the dipole is about the centre of mass.", "tests": "Of 464 species that were searched again with twice the starts, 13 came out over 14 kJ/mol lower with outer waters, which is 2.5 powers of ten in a constant, and 13 as much higher. The largest fall was 25 kJ/mol. Of 925 searches of outer waters on ions that had several, 1 ended over 25 kJ/mol above their middle one, or the lower of two. Such a stray is left out, but wouldn't be noticed in a complex with a ligand, which nearly always has only one. In 189 reactions with no outer waters, ωB97M-V/def2-QZVPPD was 2.9 kJ/mol from the main method on average (4.2% of their free energies' mean size). In 189 reactions with no outer waters, ωB97M-V by Psi4 was 0.9 kJ/mol from the main method on average (1.3% of their free energies' mean size).", "runs": "The runs below include those on rival forms, whose warnings needn't apply to the forms that are used."}, "results": [{"model": "with 12 outer waters", "equation": "[CuF₃(H₂O)₃]⁻ + e⁻ ⇌ [CuF₃]²⁻ + 3 H₂O", "known_error": "Against 76 potentials that were measured, or follow from measured constants, ωB97M-V's values with 12 outer waters were 0.20 V off on average (34% of their mean size), with a mean error of +0.12. The other methods' average misses were: PBE0-D3(BJ) 0.19, r²SCAN-D4 0.31, CCSD(T) 0.08 (on 12). Between like-charged cases that differ only in the ion or the ligand, the 104 changes were off by 35% of their measured mean size, and 96% of the 83 of 0.2 V or more had the right sign. Within one oxidation state, the 46 changes were off by 14% of their measured mean size, and 100% of the 35 of 0.2 V or more had the right sign. The check of ωB97M-V, whose marks were 0.3 V, 50% and 85%, was passed. For the 4 with this case's charges, the mean error was +0.44. For the 12 with this ion, the mean error was −0.09, with a standard deviation of 0.09. Too few have this ligand to give an error for those.", "scatter": "Independent searches of one solute's outer waters scatter by about 6 kJ/mol, which here is a standard deviation of about 0.08 in the value.", "standard potential against the hydrogen electrode, in V": {"ωB97M-V": -0.15, "PBE0-D3(BJ)": -0.07, "r²SCAN-D4": -0.31}, "agreement": "The 3 methods agree in sign, and span 0.24, or 160% of ωB97M-V's value. They share the structures and the model of the water, whose errors aren't in that spread."}, {"model": "with no outer waters", "equation": "[CuF₃(H₂O)]⁻ + e⁻ ⇌ [CuF₃]²⁻ + H₂O", "known_error": "Against 76 potentials that were measured, or follow from measured constants, ωB97M-V's values with no outer waters were 0.47 V off on average (83% of their mean size), with a mean error of +0.43. The other methods' average misses were: PBE0-D3(BJ) 0.36, r²SCAN-D4 0.27, LC-ωPBE-D3(BJ) 0.44, CCSD(T) 0.29 (on 12). Between like-charged cases that differ only in the ion or the ligand, the 104 changes were off by 29% of their measured mean size, and 99% of the 83 of 0.2 V or more had the right sign. Within one oxidation state, the 46 changes were off by 18% of their measured mean size, and 100% of the 35 of 0.2 V or more had the right sign. The check of ωB97M-V, whose marks were 0.3 V, 50% and 85%, was missed. For the 4 with this case's charges, the mean error was +0.18. For the 12 with this ion, the mean error was +0.38, with a standard deviation of 0.18. Too few have this ligand to give an error for those.", "standard potential against the hydrogen electrode, in V": {"ωB97M-V": -0.41, "PBE0-D3(BJ)": -0.64, "r²SCAN-D4": -0.78, "LC-ωPBE-D3(BJ)": -0.37}, "agreement": "The 4 methods agree in sign, and span 0.41, or 100% of ωB97M-V's value. They share the structures and the model of the water, whose errors aren't in that spread.", "in_another_continuum": {"ωB97M-V in C-PCM": -0.5}, "repeats": {"ωB97M-V": -0.408, "ωB97M-V/def2-QZVPPD": -0.54, "ωB97M-V by Psi4": -0.413}}], "free_energy's_parts_kJ_per_mol, with H₂ as the reductant": {"ωB97M-V energy in a vacuum": 1844.6, "ωB97M-V SMD solvation": -641.6, "the protons' cited hydration": -1112.5, "B3LYP-D4 nuclear motion, with spin and symmetry": -51.0, "total with no outer waters": 39.4, "ωB97M-V change to the model with outer waters": -24.7, "total with 12 outer waters": 14.7}, "species": [{"species": "[CuF₃(H₂O)]⁻", "spin": "doublet", "spins_tried": ["doublet"], "ωB97M-V_⟨S²⟩": 0.752, "coordination_number": 4, "shape": "square planar", "opposite_each_other": ["F and F", "F and H₂O"], "bonds_to_the_centre": [{"donor": "F", "B3LYP-D4_lengths_Å": [1.889, 1.89, 1.892], "ωB97M-V_bond_orders": [0.23, 0.23, 0.24]}, {"donor": "H₂O", "B3LYP-D4_lengths_Å": [2.047], "ωB97M-V_bond_orders": [0.15]}], "ωB97M-V_charges_e": {"Cu": 1.48, "F, on average": -0.85, "H₂O": 0.08}, "ωB97M-V_spin_on_the_centre": 0.76, "most_positive_proton": {"on": "O", "ωB97M-V_charge_e": 0.434, "B3LYP-D4_bond_length_Å": 0.972}, "ωB97M-V_levels_eV": {"highest filled": -10.341, "lowest empty": 0.241}, "ωB97M-V_dipole_D": 9.52, "ωB97M-V_SMD_solvation_energy_kJ_per_mol": -329.3, "B3LYP-D4_zero_point_energy_kJ_per_mol": 76.4, "symmetry_number": 2, "searched": {"relaxations by the learned potential": 704, "constitutions ranked by DFT": 24, "forms that DFT began to relax": 25}, "other_forms": [{"form": "[CuF₃(H₂O)₂]⁻", "spin": "doublet", "shape": "square pyramidal", "donors": {"F": 3, "H₂O": 2}, "free_energy_above_it_with_no_outer_waters_kJ_per_mol": {"ωB97M-V": 2.9, "PBE0-D3(BJ)": 6.5, "r²SCAN-D4": 3.5, "LC-ωPBE-D3(BJ)": 8.2}}], "B3LYP-D4_harmonic_wavenumbers_cm⁻¹": "55 97 178 196 207 223 290 420 444 469 491 603 1548 3739 3821", "B3LYP-D4_atoms_Å": "Cu 0.000 0.000 0.000; F -1.293 1.251 -0.581; F 1.416 0.846 -0.926; F 1.122 -1.306 0.776; O -1.564 -1.004 0.859; H -2.297 -0.404 1.075; H -1.317 -1.449 1.687", "forms_compared_with_outer_waters": {"about": "Each is from its own search, and as DFT left it. Their free energies are by ωB97M-V and the learned potential's vibrations, and are unsure by about 10 kJ/mol. ", "forms": [{"form": "[CuF₃(H₂O)₃]⁻", "spin": "doublet", "shape": "octahedral", "donors": {"F": 3, "H₂O": 3}, "free_energy_kJ_per_mol": 0}, {"form": "[CuF₃(H₂O)₂]⁻", "spin": "doublet", "shape": "square pyramidal", "donors": {"F": 3, "H₂O": 2}, "free_energy_kJ_per_mol": 1}, {"form": "[CuF₃(H₂O)₂]⁻", "spin": "doublet", "shape": "trigonal bipyramidal", "donors": {"F": 3, "H₂O": 2}, "free_energy_kJ_per_mol": 1}]}, "its_clusters_with_outer_waters": [{"its_form_in_this_cluster": {"form": "[CuF₃(H₂O)₃]⁻", "spin": "doublet", "shape": "octahedral", "donors": {"F": 3, "H₂O": 3}}, "hydrogen_bonds_given_to_the_outer_waters": 5, "hydrogen_bonds_taken_from_them": 7, "ωB97M-V_charge_on_them_e": -0.14, "B3LYP-D4_bonds_to_the_centre_Å": {"F": [1.952, 1.953, 1.954], "H₂O": [2.015, 2.475, 2.575]}, "ωB97M-V_chemical_potential_less_that_with_no_outer_waters_kJ_per_mol": -58.0}], "the_first_cluster's_B3LYP-D4_atoms_Å": "Cu 0.000 0.000 0.000; F -0.934 1.696 -0.245; F 1.705 0.938 -0.180; F 0.884 -1.698 0.389; O -1.784 -0.903 0.248; H -2.534 -0.363 -0.120; H -1.853 -1.773 -0.229; O -2.505 0.723 -3.253; H -2.195 1.647 -3.110; H -1.700 0.194 -3.032; O 2.075 1.184 -2.810; H 2.004 1.207 -1.825; H 2.651 0.409 -2.980; O -1.326 3.111 -2.415; H -1.154 2.627 -1.567; H -1.922 3.836 -2.176; O -2.138 2.149 2.039; H -1.782 2.037 1.121; H -3.000 1.707 2.029; O -2.091 -3.252 -1.076; H -2.229 -3.062 -2.017; H -1.187 -3.647 -1.026; O -3.836 0.439 -0.896; H -3.436 0.531 -1.802; H -4.596 -0.150 -1.011; O 3.432 -1.320 -2.874; H 3.524 -1.294 -1.883; H 4.306 -1.561 -3.216; O 3.422 -1.082 -0.172; H 3.020 -0.182 -0.162; H 2.625 -1.600 0.077; O 0.525 -3.955 -0.804; H 0.894 -4.698 -0.305; H 0.706 -3.130 -0.273; O -0.157 -0.444 -2.430; H 0.189 -1.325 -2.714; H 0.546 0.183 -2.715; O 1.083 -2.779 -3.247; H 1.971 -2.363 -3.168; H 0.986 -3.326 -2.437; O 0.010 0.439 2.537; H -0.272 -0.409 2.913; H -0.800 0.998 2.546"}, {"species": "[CuF₃]²⁻", "spin": "singlet", "coordination_number": 3, "shape": "distorted T-shaped", "bonds_to_the_centre": [{"donor": "F", "B3LYP-D4_lengths_Å": [1.9, 1.901, 2.299], "ωB97M-V_bond_orders": [0.2, 0.2, 0.07]}], "ωB97M-V_charges_e": {"Cu": 0.73, "F, on average": -0.91}, "ωB97M-V_levels_eV": {"highest filled": -7.525, "lowest empty": 0.988}, "ωB97M-V_dipole_D": 4.88, "ωB97M-V_SMD_solvation_energy_kJ_per_mol": -940.1, "B3LYP-D4_zero_point_energy_kJ_per_mol": 8.4, "B3LYP-D4_symmetric_stretch_of_the_bonds_to_the_centre_cm⁻¹": 377, "symmetry_number": 2, "searched": {"relaxations by the learned potential": 352, "constitutions ranked by DFT": 5, "forms that DFT began to relax": 13}, "B3LYP-D4_harmonic_wavenumbers_cm⁻¹": "119 125 144 173 377 467", "B3LYP-D4_atoms_Å": "Cu 0.000 0.000 0.000; F -0.818 1.713 -0.107; F -0.985 -0.977 -1.833; F 1.065 -1.467 0.570", "its_clusters_with_outer_waters": [{"hydrogen_bonds_given_to_the_outer_waters": 0, "hydrogen_bonds_taken_from_them": 9, "ωB97M-V_charge_on_them_e": -0.63, "B3LYP-D4_bonds_to_the_centre_Å": {"F": [1.924, 1.937, 2.255]}, "ωB97M-V_chemical_potential_less_that_with_no_outer_waters_kJ_per_mol": -98.8}], "the_first_cluster's_B3LYP-D4_atoms_Å": "Cu 0.000 0.000 0.000; F -0.774 1.734 0.379; F -1.610 -0.789 -1.368; F 1.157 -1.526 0.182; O 0.315 -4.011 -0.439; H -0.509 -3.841 -0.957; H 0.661 -3.108 -0.248; O -2.236 0.843 2.456; H -1.669 1.268 1.771; H -2.820 1.550 2.770; O -3.217 2.236 -0.667; H -3.658 1.398 -0.448; H -2.302 2.097 -0.335; O 2.835 -2.934 3.587; H 2.889 -3.901 3.544; H 1.897 -2.719 3.347; O 0.360 -2.148 2.744; H -0.243 -2.909 2.562; H 0.644 -1.869 1.847; O 1.088 3.604 0.694; H 0.376 2.930 0.577; H 0.619 4.448 0.763; O -2.086 -3.351 -1.649; H -2.672 -3.501 -0.878; H -1.902 -2.375 -1.608; O -3.540 -3.336 0.807; H -4.434 -3.661 0.990; H -3.611 -2.345 0.753; O -1.165 -4.304 1.912; H -0.616 -4.313 1.092; H -2.042 -3.982 1.602; O -3.516 -0.658 0.439; H -3.121 -0.181 1.203; H -2.795 -0.676 -0.246; O -1.116 0.891 -3.312; H -1.303 0.240 -2.585; H -0.386 0.497 -3.812; O 3.680 -1.777 1.122; H 2.787 -1.649 0.731; H 3.492 -2.198 1.988"}], "run_times": ["a search by a learned potential (OrbMol-v2, with a cheap continuum), with single points by B3LYP-D4 in C-PCM water in PySCF, 3 runs (3 to 10 atoms): 18 to 114 s each on 8 vCPUs (AMD EPYC).", "relaxation of the likeliest forms by B3LYP-D4 in C-PCM water, in PySCF, 4 runs (10 to 13 atoms): 248 to 536 s each on 8 vCPUs (AMD EPYC, Intel Xeon).", "a search by a learned potential (OrbMol-v2, with a cheap continuum), with single points and forces by B3LYP-D4 in C-PCM water in PySCF, 2 runs (7 to 13 atoms): 77 to 122 s each on 8 vCPUs (AMD EPYC, Intel Xeon).", "a search by a learned potential (OrbMol-v2, with a cheap continuum and a closed-shell stand-in for the centre), with single points by B3LYP-D4 in C-PCM water in PySCF (10 atoms): 100 s on 8 vCPUs (AMD EPYC).", "a search by a learned potential (OrbMol-v2, with a cheap continuum and a closed-shell stand-in for the centre), with single points and forces by B3LYP-D4 in C-PCM water in PySCF (13 atoms): 149 s on 8 vCPUs (Intel Xeon).", "relaxation of the likeliest forms by B3LYP-D4 in C-PCM water, in PySCF, 3 runs (3 to 7 atoms): 17 to 143 s each on 4 vCPUs (AMD EPYC, Intel Xeon).", "vibrations by B3LYP-D4 in C-PCM water, in PySCF, 5 runs (2 to 10 atoms): 5 to 227 s each on 4 vCPUs (AMD EPYC, Intel Xeon).", "def2-TZVPD single points in PySCF, in four functionals in SMD water, and in ωB97M-V also in C-PCM and a vacuum, 8 runs (2 to 10 atoms): 5 to 248 s each on 4 vCPUs (AMD EPYC).", "a search for forms with more bound waters by a learned potential (OrbMol-v2, with a cheap continuum), with single points by B3LYP-D4 in C-PCM water in PySCF, 2 runs (7 to 13 atoms): 21 to 41 s each on 8 vCPUs (Intel Xeon).", "a search of outer waters by a learned potential (OrbMol-v2, with a cheap continuum), 5 runs (40 to 49 atoms): 317 to 700 s each on 32 vCPUs (AMD EPYC, Intel Xeon).", "relaxation with outer waters by B3LYP-D4 in C-PCM water, in PySCF, 8 runs (40 to 49 atoms): 335 to 1,521 s each on 16 vCPUs (AMD EPYC).", "a search of outer waters by a learned potential (OrbMol-v2, with a cheap continuum), with a closed-shell stand-in for the centre, 3 runs (43 to 49 atoms): 586 to 1,258 s each on 32 vCPUs (AMD EPYC, Intel Xeon).", "def2-TZVPD single points in PySCF, in three functionals in SMD water, 3 runs (43 to 49 atoms): 785 to 1,267 s each on 16 vCPUs (AMD EPYC, Intel Xeon).", "vibrations with outer waters by B3LYP-D4 in C-PCM water, in PySCF, 3 runs (40 to 43 atoms): 1,119 to 1,430 s each on 32 vCPUs (AMD EPYC).", "def2-TZVPD single points in PySCF, in three functionals in SMD water (40 atoms): 1,206 s on 8 vCPUs (AMD EPYC).", "relaxation by B3LYP-D4 in C-PCM water, in PySCF (2 atoms): 17 s on 4 vCPUs (AMD EPYC).", "ωB97M-V/def2-QZVPPD single point in SMD water, in PySCF, 4 runs (2 to 7 atoms): 5 to 84 s each on 4 vCPUs (AMD EPYC, Intel Xeon)."]}